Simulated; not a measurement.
{"formula": "SnSbAs2", "space_group": "Cm", "property": "plasma frequency and Fermi velocity", "method": {"name": "r²SCAN+rVV10", "program": "The DFT code and BoltzTraP2 26.3.1", "known_error": "In our tests on 28 metals, its plasma frequencies missed the measured ones by 13% in the median and were mostly too high, most of all in the magnets Fe and FeSn, at 1.7 and 2.6 times the measured."}, "notes": ["BoltzTraP2 interpolated the bands from 1564 irreducible k-points. The sums over the Fermi surface are at 300 K, without spin–orbit coupling. The plasma frequency is Drude's, unscreened. All electrons are taken to have one mean free path λ, which isn't calculated. Correlations that make electrons heavier are left out."], "values": {"plasma_frequency_eV": 7.52, "rms_fermi_velocity_1e5_m_per_s": 12.2, "resistivity_times_mean_free_path_1e-16_ohm_m2": 11.1, "lowest_plasma_frequency_eV": 2.78, "highest_plasma_frequency_eV": 9.17, "resistivity_times_mean_free_path_along_best_axis_1e-16_ohm_m2": 7.51, "resistivity_times_mean_free_path_along_worst_axis_1e-16_ohm_m2": 72.2}, "structure": {"cell": {"a": 7.363, "b": 4.029, "c": 7.185, "beta": 112.33}, "sites": [["Sn", "2a", 0, 0, 0], ["Sb", "2a", 0.4985, 0, 0.496], ["As", "2a", 0.2881, 0, 0.7287], ["As", "2a", 0.7768, 0, 0.2245]], "relaxed_in": "r²SCAN+rVV10", "starting_structure": "a calculated one from the Alexandria database"}, "ground_state": {"method": "r²SCAN+rVV10", "program": "dft", "energy_above_hull_meV_per_atom": 30, "magnetic_order": "none"}, "notes_on_the_results": {"notes": ["The plasma frequency is 9.17 eV at 2° from [101], 8.83 along b and 2.78 along [10−1], with a root mean square of 7.52. On their own k-mesh, these sums have 0.36 states per eV and atom at the Fermi level.", "The resistivity times λ is 7.51 × 10⁻¹⁶ Ω m² along [101], 8.13 along b and 72.2 along [10−1], with a harmonic mean of 11.1."]}, "run_times": {"this_property": ["r²SCAN+rVV10 single point with band energies (4 atoms, 480 k-points, bands at 216 k-points): 24 s on 4 vCPUs (AMD EPYC).", "r²SCAN+rVV10 single point with band energies, 4 runs (4 atoms, 480 k-points): from 11 s (bands at 320 k-points) to 24 s (bands at 1,564 k-points) on 16 vCPUs (AMD EPYC), summing to 59 s.", "BoltzTraP2, band interpolation and Boltzmann transport, 3 runs (4 atoms, 2 bands): from 8 s (554 irreducible k-points) to 15 s (1,564 irreducible k-points) on 4 vCPUs (AMD EPYC), summing to 32 s.", "Together these used 19 vCPU-minutes."]}}